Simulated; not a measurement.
{"material": "amorphous Hf₅₆Ta₄₄ oxide", "nominal_atomic_percent": {"Hf": 17.39, "O": 68.94, "Ta": 13.66}, "how_its_cells_were_made": "The learned potential PET-MAD-S 1.6 cooled 6 melts of about 102 atoms (starting temperature 4400 to 4500 K) at 96 to 99 K/ps, with its pressure corrected to DFT's, to 45% of their starting temperature, and then to 300 K in a few ps. VASP, in r²SCAN+rVV10 without spin, then relaxed each glass's atoms and volume at 0 K. Springs kept the hot anions from pairing. So fast a quench leaves more disorder than a real glass has, and the composition may really crystallise or unmix.", "cell": "Number 2 of 6. One cell's values scatter about the glass's.", "atoms_in_the_cell": {"Hf": 18, "O": 71, "Ta": 14}, "structure": {"method": "A learned potential's quench, last relaxed in r²SCAN+rVV10 by our DFT code.", "cubic_cell_side_angstrom": 11.233, "positions_angstrom": {"Hf": [[10.07, 1.92, 2.47], [6.49, 0.35, 3.15], [5.7, 6.79, 9.85], [3.9, 9.25, 3.24], [3.05, 5.33, 4.66], [2.11, 10.38, 7.97], [1.06, 10.89, 1.18], [6.9, 8.21, 2.14], [3.25, 6.82, 7.65], [4.17, 9.52, 11.1], [4.96, 3.29, 2.02], [2.94, 2.08, 6.76], [5.89, 7.2, 5.68], [1.45, 2.48, 9.68], [10.08, 10.79, 7.83], [5.54, 11.16, 6.34], [7.03, 9.23, 8.25], [5.02, 3.72, 9.39]], "O": [[10.14, 5.45, 6.0], [6.43, 4.99, 9.78], [4.9, 2.93, 11.16], [3.64, 0.07, 7.06], [5.5, 7.87, 3.65], [7.63, 0.29, 11.05], [6.48, 11.07, 8.06], [0.46, 9.08, 2.35], [10.17, 0.56, 9.59], [8.82, 9.67, 9.28], [3.73, 3.94, 6.0], [2.18, 1.19, 5.09], [9.97, 10.96, 4.67], [5.7, 2.28, 3.74], [7.91, 7.46, 5.25], [1.82, 6.83, 9.32], [7.29, 0.21, 5.22], [8.27, 1.29, 3.24], [2.94, 10.06, 1.55], [3.92, 5.58, 9.42], [5.66, 8.98, 9.75], [2.06, 4.05, 10.85], [1.54, 1.16, 8.14], [10.92, 6.4, 3.3], [7.68, 9.75, 3.26], [2.28, 9.81, 4.34], [1.78, 5.75, 6.62], [1.15, 3.19, 6.21], [3.1, 2.55, 2.09], [7.66, 7.32, 9.12], [8.28, 6.88, 2.72], [6.48, 4.63, 1.71], [8.72, 9.62, 6.82], [6.08, 9.13, 6.38], [7.49, 2.96, 5.61], [8.65, 8.97, 0.61], [5.09, 1.99, 6.39], [11.19, 9.75, 11.1], [4.13, 7.42, 11.14], [0.65, 0.63, 2.91], [4.6, 0.13, 10.44], [3.67, 5.06, 1.21], [4.94, 10.7, 4.21], [0.23, 2.99, 1.5], [10.11, 0.34, 1.19], [9.05, 5.8, 0.35], [1.14, 5.72, 1.11], [6.29, 2.21, 9.18], [9.44, 1.21, 6.93], [3.21, 2.93, 8.65], [1.7, 4.61, 3.44], [10.13, 8.31, 4.64], [2.83, 8.64, 7.39], [10.45, 7.37, 10.04], [6.8, 7.21, 0.38], [8.89, 3.22, 1.47], [4.64, 4.54, 3.76], [5.42, 9.62, 1.64], [6.2, 5.23, 5.82], [2.48, 9.67, 9.9], [1.74, 7.81, 0.46], [0.22, 3.89, 8.69], [1.49, 1.08, 11.09], [5.31, 7.08, 7.79], [10.25, 2.42, 4.42], [2.67, 7.35, 3.25], [0.3, 9.4, 8.5], [3.88, 6.87, 5.63], [8.73, 4.73, 3.74], [0.54, 10.67, 6.49], [5.92, 1.4, 1.49]], "Ta": [[9.38, 6.37, 4.47], [9.35, 10.73, 10.91], [2.71, 6.02, 11.1], [1.01, 11.1, 4.66], [0.81, 8.36, 10.01], [1.81, 3.85, 1.7], [8.78, 9.51, 4.9], [8.26, 4.9, 1.86], [8.75, 1.64, 5.25], [5.63, 3.51, 5.27], [8.67, 7.42, 10.72], [6.0, 1.24, 10.75], [0.34, 4.57, 6.97], [1.02, 7.35, 2.35]]}}, "density": {"method": "The volume that VASP's r²SCAN+rVV10 gave after the learned potential's quench.", "known_error": "It was 4% from the measured density (root mean square) in 45 oxide glasses and dense films.", "g_per_cm3": 8.06}, "thermal_conductivity": {"method": "Calculated by the harmonic theory of Allen and Feldman, in r²SCAN+rVV10 without spin, by our plane-wave PAW DFT code. That relaxed the cell's atoms again at its volume, to 0.003 eV/Å, and found its force constants by perturbation theory, at 500 eV and Γ. They were interpolated to 4×4×4 wavevectors, with the long-ranged forces of the Born charges. A mode's diffusivity sums its couplings to the others by the heat flux, and we gave that sum's delta function a Gaussian's standard deviation of 1.1 meV, which is four spacings of the lower half of the modes. The modes have Bose–Einstein statistics, and the structure is frozen at every temperature. Anharmonicity, the long free paths of sound waves, any electrons' heat and a film's interfaces are left out.", "known_error": "It usually reads low, and it failed its check on films. For about 55 bulk oxide glasses at room temperature, it gave a median 0.8 of the measured value, and 0.65 to 1.1 for eight in ten. About a quarter of those were measured as diffusivities, which we multiplied by our own heat capacities. For 19 oxide and nitride films the median was 0.8 too, but that range was 0.5 to 1.6, and it predicted the changes between one laboratory's films no better than assuming none. In–Zn and In–Ga–Zn oxides read 0.45 to 0.75, and no oxide of Hf or Zr could be checked. Other temperatures are nearly unchecked, and the cold values can be much lower still, as Si₃N₄'s was at 100 K.", "at_300_k_w_per_m_k": 0.68, "along_x_y_and_z_at_300_k_w_per_m_k": [0.647, 0.702, 0.691], "by_temperature_w_per_m_k": {"100 K": 0.347, "150 K": 0.465, "200 K": 0.557, "250 K": 0.627, "300 K": 0.68, "400 K": 0.75, "500 K": 0.791, "600 K": 0.817}}, "dielectric_response": {"method": "Perturbation theory in r²SCAN+rVV10 by our DFT code, on a shifted 2×2×2 mesh, with the ions' part from the harmonic modes at Γ. One soft mode can dominate that part in a cell.", "known_error": "These weren't themselves checked against measurements. In 356 oxide cells both constants were a median 2% above those of a method in VASP, whose static constant erred by about 25% against measured oxides. That one was 1.6 to 1.8 times too high for five of nine films with much La or Zr, and only 0.4 to 0.6 of the four highest measured constants, those of Nb₂O₅, SrTa₂O₆, LaLuO₃ and a bismuth borate.", "electronic_dielectric_constant": 4.07, "static_dielectric_constant": 16.7, "mean_born_charges_e": {"Hf": 5.18, "O": -2.42, "Ta": 5.63}}, "run_times": ["r²SCAN+rVV10 relaxation, perturbation theory with a field and Allen–Feldman sums in our DFT code (103 atoms): 840 s on 16 vCPUs (AMD EPYC)."]}